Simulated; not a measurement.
{"formula": "NaBa2TcH6", "space_group": "Fm-3m", "property": "orbital make-up of the electronic states", "method": {"name": "r²SCAN, with Löwdin's projections of the states", "program": "our DFT code", "known_error": "In our tests on 61 crystals, our DFT code and VASP agreed within 0.05 eV on a centre and 1 point on a share nine times in ten, but another choice of orbitals often changes a share by 10 to 60% of itself, and typically moves a centre by 0.1 eV, or by 0.3 for an early metal's d and 0.7 for a metal's p."}, "notes": ["Our DFT code projects the states on free atoms' orbitals, made orthogonal by Löwdin's method, and our own script averages over energy, so counts and shares are approximate.", "A shell's centre is the mean energy of the middle 80% of its filled states, over all its element's atoms, and its marks are the means around their 10% and 90% points. Its count includes its share of the bonds, so a formally empty shell has one too.", "Energies are from the valence-band top, and states are counted down to −12 eV, or −17 for Ba 5p. A shell may have gaps between its marks, so its centre is a mean and needn't be a level. Weight in a distant band can pull a mark far out, and the centre too.", "The shares of the highest filled and the lowest empty state are means over any states that are degenerate with them. Those within 0.3 eV can differ, since a flatter band nearby can outweigh that state.", "The rest of the states lies in shells that aren't named, such as most elements' outer s, or in no orbital, as between the atoms. Most metals' empty p shells aren't projected on, so their neighbours' counts and shares take in part of that weight.", "The empty d shell of Ba is projected on for the shares, and not for the counts.", "The d shell of Ba is wide enough to take in part of the neighbours' states, so its weight in the filled states can be too high.", "These states are calculated without spin–orbit coupling, which would split Ba 5p.", "The remaining notes are on the crystal's structure and ground state.", "The gap in r²SCAN is typically 20 to 30% too narrow, by our tests."], "structure": {"cell": {"a": 8.166}, "sites": [["Na", "4a", 0, 0, 0], ["Ba", "8c", 0.25, 0.25, 0.25], ["Tc", "4b", 0.5, 0.5, 0.5], ["H", "24e", 0.2766, 0, 0]], "relaxed_in": "r²SCAN", "starting_structure": "a calculated one from the Open Quantum Materials Database"}, "values": {"filled_shells": {"Ba 5p": {"electrons_per_atom": 6.0, "centre_eV": -13.42, "lower_mark_eV": -13.7, "upper_mark_eV": -12.7}, "Tc 4d": {"electrons_per_atom": 6.7, "centre_eV": -0.91, "lower_mark_eV": -4.6, "upper_mark_eV": -0.1}, "H 1s": {"electrons_per_atom": 1.4, "centre_eV": -3.96, "lower_mark_eV": -5.3, "upper_mark_eV": -3.0}}, "shares_within_0.3_eV_of_the_valence_band_top_percent": {"Tc 4d": 86, "Ba 5d": 10, "H 1s": 1, "the rest": 3}, "shares_within_0.3_eV_of_the_conduction_band_bottom_percent": {"Tc 4d": 42, "Ba 5d": 40, "H 1s": 2, "the rest": 15}, "shares_of_the_highest_filled_state_percent": {"Tc 4d": 93, "Ba 5d": 3, "the rest": 4}, "shares_of_the_lowest_empty_state_percent": {"Tc 4d": 50, "Ba 5d": 25, "H 1s": 2, "the rest": 23}}, "ground_state": {"method": "r²SCAN", "program": "our DFT code", "energy_above_hull_meV_per_atom": 0, "magnetic_order": "none"}, "notes_on_the_results": {"notes": ["The highest energy at which Ba 5p holds most of the states is −13.04 eV, and the next band begins 6.30 eV above that."]}, "run_times": {"this_property": ["Our DFT code, r²SCAN single point with density of states, 2 runs (10 atoms, 6×6×6 k-mesh, 12×12×12 k-mesh for the density of states): 6 to 7 s each on 16 vCPUs (Intel Xeon).", "Of these, the runs added for the analysis of the shells (methods run: r²SCAN) used 96 vCPU-seconds.", "Of these, the runs added for the analysis of the band edges (methods run: r²SCAN) used 1.9 vCPU-minutes.", "A calculation may also rest on runs that weren't added for it."]}}